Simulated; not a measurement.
{"series": "Se in place of the X (X is the site's own atom), at the dangling bond that H174 leaves in a stack of Si₃N₄ on the polar faces of Al₀.₂₅Ga₀.₇₅N, and in stacks of the same bonding, by the channel's share of Al", "what_changes": "the channel's share of Al", "about": "These values are gathered from the members' own records, and the series may have further members that aren't given here. A pair of members is compared in the methods that have both. The methods disagree on it if two put it in opposite orders, each by more than any stated margin, and it's otherwise too close to tell if one is within that margin. Signs are counted likewise. A percentage is null where the mean size is within the margin. Agreement between methods doesn't show that they're right.", "quantities": [{"quantity": "the energy that passivation takes up, in eV, with atoms exchanged with their elements and the Fermi level at mid-gap in the material that each member names", "methods_and_checks": [{"for": ["0%: a dangling bond on N, backed by three Ga, with GaN"], "about": "Plane-wave PAW DFT, with waves that fade out about a cutoff of 510 eV and end at 561, the one k-point (¼, ¼, ¼) and 0.01 eV of Gaussian smearing. The meta-GGA r²SCAN and the screened hybrid HSE06 each relaxed all the atoms, at a fixed lattice. The learned potential PET-MAD proposed the forms. Each defect is in its lowest held charge, and a group such as OH is whole unless a note says otherwise. A layer's band edges are calculated apart, in the same functional on a k-mesh, and lined up by the potential at its inner atoms. They are the bulk material's, and lack a thin layer's confinement, though a monolayer's are those of the lone sheet. A crystal's have r²SCAN's shift from spin–orbit coupling, which nothing else has, and a glass's lie in the tails of its bands. Against 10 measured activation energies of H₂'s reaction with dangling bonds and of the H's loss, with zero-point terms, HSE06 was 0.35 eV off on average (16% of their size). That missed our marks, but beat predicting no change between like cases. The others' mean misses were: HISS 0.36 eV (17%), r²SCAN 0.39 eV (18%). At the Si and Ge of a channel, its barriers counted from H₂ in the gas were on average 0.33 eV too low (21%), and its energies to free an H atom 0.48 eV too high (18%). Some of the measured barriers count from H₂ dissolved in the oxide, which could move that first error by 0.1 eV (6%) either way. Those are all in Si, SiGe, SiC or SiO₂, and no other material's, passivant's or step's energy was checked. r²SCAN's anharmonic X–H stretches were on average 2.6% from 12 measured ones, some of them on free surfaces. That failed our check, as it did no better between like cases than predicting no change. Against 10 measured levels of dangling bonds at Si and SiC under SiO₂, HSE06 was 0.58 eV off on average (28% of the gap). That failed our check, as it did no better between like cases than predicting no change. On Si its +1/0 levels were on average 0.31 eV too low (28%), and its 0/−1 levels 0.13 eV too high (12%). On SiC those of a C adatom over a second-layer C, which may not be the measured centre, were 2.01 eV too high (62%). On the hollow site, which was tried afterwards, its +1/0 level was 0.43 eV too low (13%), and its 0/−1 level 0.92 eV too high (28%). Against 46 measured levels of main-group defects in bulk crystals, placed in the middle of such stacks' channels, HSE06 gave a value for 43, and was 0.13 eV off on average (7% of the gap). That missed our marks, but beat predicting no change between like cases. Against 24 measured levels of transition metals placed likewise, HSE06 was 0.18 eV off on average (13% of the gap). That passed our check. Against 9 measured levels in insulators, which are less surely assigned, HSE06 gave a value for 7, and was 0.54 eV off on average (8% of the insulator's calculated gap), mostly too low. That missed our marks, but beat predicting no change between like cases. Against 36 measured valence offsets at insulators, HSE06 was 0.73 eV off on average (36% of their size), mostly too low. That missed our marks, but beat predicting no change between like cases. HSE06's isotropic hyperfine couplings were a median of 22% from 9 measured ones. That missed our marks, but beat predicting no change between like cases. For Si₃N₄ on the polar faces of GaN, the HSE06 barrier for holes from amorphous Si₃N₄ into GaN, at its (0001) face, is 0.10 eV (23%) over the median of 4 laboratories' measurements, which span 1.6 eV. For Si₃N₄ on the polar faces of GaN, the HSE06 barrier for holes from GaN into amorphous Si₃N₄, at its (000-1) face, is 0.51 eV (11% of the latter layer's calculated gap) under the median of 2 laboratories' measurements. At the nitride's K centre (a dangling bond on Si with three N behind it), HSE06 had the neutral's spin on that Si, as measured, at 6 of 6 sites, and the measured negative U at 2 of 6 sites (with no value at 1). The mean of its two levels was 1.22 eV too low (27% of the gap). This is no independent check. "}, {"for": ["25%: a dangling bond on N, backed by three Ga, with Al₀.₂₅Ga₀.₇₅N"], "about": "Plane-wave PAW DFT, with waves that fade out about a cutoff of 510 eV and end at 561, the one k-point (¼, ¼, ¼) and 0.01 eV of Gaussian smearing. The meta-GGA r²SCAN and the screened hybrid HSE06 each relaxed all the atoms, at a fixed lattice. The learned potential PET-MAD proposed the forms. Each defect is in its lowest held charge, and a group such as OH is whole unless a note says otherwise. A layer's band edges are calculated apart, in the same functional on a k-mesh, and lined up by the potential at its inner atoms. They are the bulk material's, and lack a thin layer's confinement, though a monolayer's are those of the lone sheet. A crystal's have r²SCAN's shift from spin–orbit coupling, which nothing else has, and a glass's lie in the tails of its bands. Against 10 measured activation energies of H₂'s reaction with dangling bonds and of the H's loss, with zero-point terms, HSE06 was 0.35 eV off on average (16% of their size). That missed our marks, but beat predicting no change between like cases. The others' mean misses were: HISS 0.36 eV (17%), r²SCAN 0.39 eV (18%). At the Si and Ge of a channel, its barriers counted from H₂ in the gas were on average 0.33 eV too low (21%), and its energies to free an H atom 0.48 eV too high (18%). Some of the measured barriers count from H₂ dissolved in the oxide, which could move that first error by 0.1 eV (6%) either way. Those are all in Si, SiGe, SiC or SiO₂, and no other material's, passivant's or step's energy was checked. r²SCAN's anharmonic X–H stretches were on average 2.6% from 12 measured ones, some of them on free surfaces. That failed our check, as it did no better between like cases than predicting no change. Against 10 measured levels of dangling bonds at Si and SiC under SiO₂, HSE06 was 0.58 eV off on average (28% of the gap). That failed our check, as it did no better between like cases than predicting no change. On Si its +1/0 levels were on average 0.31 eV too low (28%), and its 0/−1 levels 0.13 eV too high (12%). On SiC those of a C adatom over a second-layer C, which may not be the measured centre, were 2.01 eV too high (62%). On the hollow site, which was tried afterwards, its +1/0 level was 0.43 eV too low (13%), and its 0/−1 level 0.92 eV too high (28%). Against 46 measured levels of main-group defects in bulk crystals, placed in the middle of such stacks' channels, HSE06 gave a value for 43, and was 0.13 eV off on average (7% of the gap). That missed our marks, but beat predicting no change between like cases. Against 24 measured levels of transition metals placed likewise, HSE06 was 0.18 eV off on average (13% of the gap). That passed our check. Against 9 measured levels in insulators, which are less surely assigned, HSE06 gave a value for 7, and was 0.54 eV off on average (8% of the insulator's calculated gap), mostly too low. That missed our marks, but beat predicting no change between like cases. Against 36 measured valence offsets at insulators, HSE06 was 0.73 eV off on average (36% of their size), mostly too low. That missed our marks, but beat predicting no change between like cases. HSE06's isotropic hyperfine couplings were a median of 22% from 9 measured ones. That missed our marks, but beat predicting no change between like cases. For Si₃N₄ on the polar faces of Al₀.₂₅Ga₀.₇₅N, the HSE06 barrier for holes from Al₀.₂₅Ga₀.₇₅N into amorphous Si₃N₄, at its (0001) face, is 0.83 eV (19% of the latter layer's calculated gap) under one laboratory's measurement. For Si₃N₄ on the polar faces of Al₀.₂₅Ga₀.₇₅N, the HSE06 barrier for electrons from Al₀.₂₅Ga₀.₇₅N into amorphous Si₃N₄, at its (0001) face, is 0.70 eV (94%) over one laboratory's measurement. At the nitride's K centre (a dangling bond on Si with three N behind it), HSE06 had the neutral's spin on that Si, as measured, at 6 of 6 sites, and the measured negative U at 2 of 6 sites (with no value at 1). The mean of its two levels was 1.22 eV too low (27% of the gap). This is no independent check. "}], "members": [{"member": "0%: a dangling bond on N, backed by three Ga, with GaN", "note": "At mid-gap HSE06 has the charge −1 when bare, and 0 with the passivant.", "HSE06": -0.5, "HISS": -0.57, "r²SCAN": -0.16}, {"member": "25%: a dangling bond on N, backed by three Ga, with Al₀.₂₅Ga₀.₇₅N", "note": "At mid-gap HSE06 has the charge −1 when bare, and 0 with the passivant.", "HSE06": -0.5, "HISS": -0.57, "r²SCAN": -0.15}], "agreement": {"margin": 0.05, "all methods": {"on_each_member's_sign": {"agree": 2, "disagree": 0}, "on_each_pair's_order": {"agree": 0, "disagree": 0, "too_close_to_tell": 1}}, "HISS against HSE06": {"on_each_member's_sign": {"agree": 2, "disagree": 0}, "on_each_pair's_order": {"agree": 0, "disagree": 0, "too_close_to_tell": 1}, "mean_difference": -0.07, "mean_absolute_difference_as_percent_of_the_mean_size": 14.0, "mean_absolute_difference_in_changes_between_members_as_percent_of_their_mean_size": null}, "r²SCAN against HSE06": {"on_each_member's_sign": {"agree": 2, "disagree": 0}, "on_each_pair's_order": {"agree": 0, "disagree": 0, "too_close_to_tell": 1}, "mean_difference": 0.345, "mean_absolute_difference_as_percent_of_the_mean_size": 69.0, "mean_absolute_difference_in_changes_between_members_as_percent_of_their_mean_size": null}}}, {"quantity": "the level +2/+1 with the passivant, in eV over the valence edge of the material that each member names", "methods_and_checks": [{"for": ["0%: a dangling bond on N, backed by three Ga, with GaN"], "about": "Plane-wave PAW DFT, with waves that fade out about a cutoff of 510 eV and end at 561, the one k-point (¼, ¼, ¼) and 0.01 eV of Gaussian smearing. The meta-GGA r²SCAN and the screened hybrid HSE06 each relaxed all the atoms, at a fixed lattice. The learned potential PET-MAD proposed the forms. Each defect is in its lowest held charge, and a group such as OH is whole unless a note says otherwise. A layer's band edges are calculated apart, in the same functional on a k-mesh, and lined up by the potential at its inner atoms. They are the bulk material's, and lack a thin layer's confinement, though a monolayer's are those of the lone sheet. A crystal's have r²SCAN's shift from spin–orbit coupling, which nothing else has, and a glass's lie in the tails of its bands. Against 10 measured activation energies of H₂'s reaction with dangling bonds and of the H's loss, with zero-point terms, HSE06 was 0.35 eV off on average (16% of their size). That missed our marks, but beat predicting no change between like cases. The others' mean misses were: HISS 0.36 eV (17%), r²SCAN 0.39 eV (18%). At the Si and Ge of a channel, its barriers counted from H₂ in the gas were on average 0.33 eV too low (21%), and its energies to free an H atom 0.48 eV too high (18%). Some of the measured barriers count from H₂ dissolved in the oxide, which could move that first error by 0.1 eV (6%) either way. Those are all in Si, SiGe, SiC or SiO₂, and no other material's, passivant's or step's energy was checked. r²SCAN's anharmonic X–H stretches were on average 2.6% from 12 measured ones, some of them on free surfaces. That failed our check, as it did no better between like cases than predicting no change. Against 10 measured levels of dangling bonds at Si and SiC under SiO₂, HSE06 was 0.58 eV off on average (28% of the gap). That failed our check, as it did no better between like cases than predicting no change. On Si its +1/0 levels were on average 0.31 eV too low (28%), and its 0/−1 levels 0.13 eV too high (12%). On SiC those of a C adatom over a second-layer C, which may not be the measured centre, were 2.01 eV too high (62%). On the hollow site, which was tried afterwards, its +1/0 level was 0.43 eV too low (13%), and its 0/−1 level 0.92 eV too high (28%). Against 46 measured levels of main-group defects in bulk crystals, placed in the middle of such stacks' channels, HSE06 gave a value for 43, and was 0.13 eV off on average (7% of the gap). That missed our marks, but beat predicting no change between like cases. Against 24 measured levels of transition metals placed likewise, HSE06 was 0.18 eV off on average (13% of the gap). That passed our check. Against 9 measured levels in insulators, which are less surely assigned, HSE06 gave a value for 7, and was 0.54 eV off on average (8% of the insulator's calculated gap), mostly too low. That missed our marks, but beat predicting no change between like cases. Against 36 measured valence offsets at insulators, HSE06 was 0.73 eV off on average (36% of their size), mostly too low. That missed our marks, but beat predicting no change between like cases. HSE06's isotropic hyperfine couplings were a median of 22% from 9 measured ones. That missed our marks, but beat predicting no change between like cases. For Si₃N₄ on the polar faces of GaN, the HSE06 barrier for holes from amorphous Si₃N₄ into GaN, at its (0001) face, is 0.10 eV (23%) over the median of 4 laboratories' measurements, which span 1.6 eV. For Si₃N₄ on the polar faces of GaN, the HSE06 barrier for holes from GaN into amorphous Si₃N₄, at its (000-1) face, is 0.51 eV (11% of the latter layer's calculated gap) under the median of 2 laboratories' measurements. At the nitride's K centre (a dangling bond on Si with three N behind it), HSE06 had the neutral's spin on that Si, as measured, at 6 of 6 sites, and the measured negative U at 2 of 6 sites (with no value at 1). The mean of its two levels was 1.22 eV too low (27% of the gap). This is no independent check. "}, {"for": ["25%: a dangling bond on N, backed by three Ga, with Al₀.₂₅Ga₀.₇₅N"], "about": "Plane-wave PAW DFT, with waves that fade out about a cutoff of 510 eV and end at 561, the one k-point (¼, ¼, ¼) and 0.01 eV of Gaussian smearing. The meta-GGA r²SCAN and the screened hybrid HSE06 each relaxed all the atoms, at a fixed lattice. The learned potential PET-MAD proposed the forms. Each defect is in its lowest held charge, and a group such as OH is whole unless a note says otherwise. A layer's band edges are calculated apart, in the same functional on a k-mesh, and lined up by the potential at its inner atoms. They are the bulk material's, and lack a thin layer's confinement, though a monolayer's are those of the lone sheet. A crystal's have r²SCAN's shift from spin–orbit coupling, which nothing else has, and a glass's lie in the tails of its bands. Against 10 measured activation energies of H₂'s reaction with dangling bonds and of the H's loss, with zero-point terms, HSE06 was 0.35 eV off on average (16% of their size). That missed our marks, but beat predicting no change between like cases. The others' mean misses were: HISS 0.36 eV (17%), r²SCAN 0.39 eV (18%). At the Si and Ge of a channel, its barriers counted from H₂ in the gas were on average 0.33 eV too low (21%), and its energies to free an H atom 0.48 eV too high (18%). Some of the measured barriers count from H₂ dissolved in the oxide, which could move that first error by 0.1 eV (6%) either way. Those are all in Si, SiGe, SiC or SiO₂, and no other material's, passivant's or step's energy was checked. r²SCAN's anharmonic X–H stretches were on average 2.6% from 12 measured ones, some of them on free surfaces. That failed our check, as it did no better between like cases than predicting no change. Against 10 measured levels of dangling bonds at Si and SiC under SiO₂, HSE06 was 0.58 eV off on average (28% of the gap). That failed our check, as it did no better between like cases than predicting no change. On Si its +1/0 levels were on average 0.31 eV too low (28%), and its 0/−1 levels 0.13 eV too high (12%). On SiC those of a C adatom over a second-layer C, which may not be the measured centre, were 2.01 eV too high (62%). On the hollow site, which was tried afterwards, its +1/0 level was 0.43 eV too low (13%), and its 0/−1 level 0.92 eV too high (28%). Against 46 measured levels of main-group defects in bulk crystals, placed in the middle of such stacks' channels, HSE06 gave a value for 43, and was 0.13 eV off on average (7% of the gap). That missed our marks, but beat predicting no change between like cases. Against 24 measured levels of transition metals placed likewise, HSE06 was 0.18 eV off on average (13% of the gap). That passed our check. Against 9 measured levels in insulators, which are less surely assigned, HSE06 gave a value for 7, and was 0.54 eV off on average (8% of the insulator's calculated gap), mostly too low. That missed our marks, but beat predicting no change between like cases. Against 36 measured valence offsets at insulators, HSE06 was 0.73 eV off on average (36% of their size), mostly too low. That missed our marks, but beat predicting no change between like cases. HSE06's isotropic hyperfine couplings were a median of 22% from 9 measured ones. That missed our marks, but beat predicting no change between like cases. For Si₃N₄ on the polar faces of Al₀.₂₅Ga₀.₇₅N, the HSE06 barrier for holes from Al₀.₂₅Ga₀.₇₅N into amorphous Si₃N₄, at its (0001) face, is 0.83 eV (19% of the latter layer's calculated gap) under one laboratory's measurement. For Si₃N₄ on the polar faces of Al₀.₂₅Ga₀.₇₅N, the HSE06 barrier for electrons from Al₀.₂₅Ga₀.₇₅N into amorphous Si₃N₄, at its (0001) face, is 0.70 eV (94%) over one laboratory's measurement. At the nitride's K centre (a dangling bond on Si with three N behind it), HSE06 had the neutral's spin on that Si, as measured, at 6 of 6 sites, and the measured negative U at 2 of 6 sites (with no value at 1). The mean of its two levels was 1.22 eV too low (27% of the gap). This is no independent check. "}], "members": [{"member": "0%: a dangling bond on N, backed by three Ga, with GaN", "HSE06": 0.81, "HISS": 1.04, "TASK": 0.26, "r²SCAN": 0.18}, {"member": "25%: a dangling bond on N, backed by three Ga, with Al₀.₂₅Ga₀.₇₅N", "HSE06": 1.05, "HISS": 1.31, "TASK": 0.48, "r²SCAN": 0.4}], "agreement": {"margin": 0.05, "HISS against HSE06": {"on_each_member's_sign": {"agree": 2, "disagree": 0}, "on_each_pair's_order": {"agree": 1, "disagree": 0}, "mean_difference": 0.245, "mean_absolute_difference_as_percent_of_the_mean_size": 26.3, "mean_absolute_difference_in_changes_between_members_as_percent_of_their_mean_size": 12.5}, "TASK against HSE06": {"on_each_member's_sign": {"agree": 2, "disagree": 0}, "on_each_pair's_order": {"agree": 1, "disagree": 0}, "mean_difference": -0.56, "mean_absolute_difference_as_percent_of_the_mean_size": 60.2, "mean_absolute_difference_in_changes_between_members_as_percent_of_their_mean_size": 8.3}, "r²SCAN against HSE06": {"on_each_member's_sign": {"agree": 2, "disagree": 0}, "on_each_pair's_order": {"agree": 1, "disagree": 0}, "mean_difference": -0.64, "mean_absolute_difference_as_percent_of_the_mean_size": 68.8, "mean_absolute_difference_in_changes_between_members_as_percent_of_their_mean_size": 8.3}}}, {"quantity": "the level +1/0 with the passivant, in eV over the valence edge of the material that each member names", "methods_and_checks": [{"for": ["0%: a dangling bond on N, backed by three Ga, with GaN"], "about": "Plane-wave PAW DFT, with waves that fade out about a cutoff of 510 eV and end at 561, the one k-point (¼, ¼, ¼) and 0.01 eV of Gaussian smearing. The meta-GGA r²SCAN and the screened hybrid HSE06 each relaxed all the atoms, at a fixed lattice. The learned potential PET-MAD proposed the forms. Each defect is in its lowest held charge, and a group such as OH is whole unless a note says otherwise. A layer's band edges are calculated apart, in the same functional on a k-mesh, and lined up by the potential at its inner atoms. They are the bulk material's, and lack a thin layer's confinement, though a monolayer's are those of the lone sheet. A crystal's have r²SCAN's shift from spin–orbit coupling, which nothing else has, and a glass's lie in the tails of its bands. Against 10 measured activation energies of H₂'s reaction with dangling bonds and of the H's loss, with zero-point terms, HSE06 was 0.35 eV off on average (16% of their size). That missed our marks, but beat predicting no change between like cases. The others' mean misses were: HISS 0.36 eV (17%), r²SCAN 0.39 eV (18%). At the Si and Ge of a channel, its barriers counted from H₂ in the gas were on average 0.33 eV too low (21%), and its energies to free an H atom 0.48 eV too high (18%). Some of the measured barriers count from H₂ dissolved in the oxide, which could move that first error by 0.1 eV (6%) either way. Those are all in Si, SiGe, SiC or SiO₂, and no other material's, passivant's or step's energy was checked. r²SCAN's anharmonic X–H stretches were on average 2.6% from 12 measured ones, some of them on free surfaces. That failed our check, as it did no better between like cases than predicting no change. Against 10 measured levels of dangling bonds at Si and SiC under SiO₂, HSE06 was 0.58 eV off on average (28% of the gap). That failed our check, as it did no better between like cases than predicting no change. On Si its +1/0 levels were on average 0.31 eV too low (28%), and its 0/−1 levels 0.13 eV too high (12%). On SiC those of a C adatom over a second-layer C, which may not be the measured centre, were 2.01 eV too high (62%). On the hollow site, which was tried afterwards, its +1/0 level was 0.43 eV too low (13%), and its 0/−1 level 0.92 eV too high (28%). Against 46 measured levels of main-group defects in bulk crystals, placed in the middle of such stacks' channels, HSE06 gave a value for 43, and was 0.13 eV off on average (7% of the gap). That missed our marks, but beat predicting no change between like cases. Against 24 measured levels of transition metals placed likewise, HSE06 was 0.18 eV off on average (13% of the gap). That passed our check. Against 9 measured levels in insulators, which are less surely assigned, HSE06 gave a value for 7, and was 0.54 eV off on average (8% of the insulator's calculated gap), mostly too low. That missed our marks, but beat predicting no change between like cases. Against 36 measured valence offsets at insulators, HSE06 was 0.73 eV off on average (36% of their size), mostly too low. That missed our marks, but beat predicting no change between like cases. HSE06's isotropic hyperfine couplings were a median of 22% from 9 measured ones. That missed our marks, but beat predicting no change between like cases. For Si₃N₄ on the polar faces of GaN, the HSE06 barrier for holes from amorphous Si₃N₄ into GaN, at its (0001) face, is 0.10 eV (23%) over the median of 4 laboratories' measurements, which span 1.6 eV. For Si₃N₄ on the polar faces of GaN, the HSE06 barrier for holes from GaN into amorphous Si₃N₄, at its (000-1) face, is 0.51 eV (11% of the latter layer's calculated gap) under the median of 2 laboratories' measurements. At the nitride's K centre (a dangling bond on Si with three N behind it), HSE06 had the neutral's spin on that Si, as measured, at 6 of 6 sites, and the measured negative U at 2 of 6 sites (with no value at 1). The mean of its two levels was 1.22 eV too low (27% of the gap). This is no independent check. "}, {"for": ["25%: a dangling bond on N, backed by three Ga, with Al₀.₂₅Ga₀.₇₅N"], "about": "Plane-wave PAW DFT, with waves that fade out about a cutoff of 510 eV and end at 561, the one k-point (¼, ¼, ¼) and 0.01 eV of Gaussian smearing. The meta-GGA r²SCAN and the screened hybrid HSE06 each relaxed all the atoms, at a fixed lattice. The learned potential PET-MAD proposed the forms. Each defect is in its lowest held charge, and a group such as OH is whole unless a note says otherwise. A layer's band edges are calculated apart, in the same functional on a k-mesh, and lined up by the potential at its inner atoms. They are the bulk material's, and lack a thin layer's confinement, though a monolayer's are those of the lone sheet. A crystal's have r²SCAN's shift from spin–orbit coupling, which nothing else has, and a glass's lie in the tails of its bands. Against 10 measured activation energies of H₂'s reaction with dangling bonds and of the H's loss, with zero-point terms, HSE06 was 0.35 eV off on average (16% of their size). That missed our marks, but beat predicting no change between like cases. The others' mean misses were: HISS 0.36 eV (17%), r²SCAN 0.39 eV (18%). At the Si and Ge of a channel, its barriers counted from H₂ in the gas were on average 0.33 eV too low (21%), and its energies to free an H atom 0.48 eV too high (18%). Some of the measured barriers count from H₂ dissolved in the oxide, which could move that first error by 0.1 eV (6%) either way. Those are all in Si, SiGe, SiC or SiO₂, and no other material's, passivant's or step's energy was checked. r²SCAN's anharmonic X–H stretches were on average 2.6% from 12 measured ones, some of them on free surfaces. That failed our check, as it did no better between like cases than predicting no change. Against 10 measured levels of dangling bonds at Si and SiC under SiO₂, HSE06 was 0.58 eV off on average (28% of the gap). That failed our check, as it did no better between like cases than predicting no change. On Si its +1/0 levels were on average 0.31 eV too low (28%), and its 0/−1 levels 0.13 eV too high (12%). On SiC those of a C adatom over a second-layer C, which may not be the measured centre, were 2.01 eV too high (62%). On the hollow site, which was tried afterwards, its +1/0 level was 0.43 eV too low (13%), and its 0/−1 level 0.92 eV too high (28%). Against 46 measured levels of main-group defects in bulk crystals, placed in the middle of such stacks' channels, HSE06 gave a value for 43, and was 0.13 eV off on average (7% of the gap). That missed our marks, but beat predicting no change between like cases. Against 24 measured levels of transition metals placed likewise, HSE06 was 0.18 eV off on average (13% of the gap). That passed our check. Against 9 measured levels in insulators, which are less surely assigned, HSE06 gave a value for 7, and was 0.54 eV off on average (8% of the insulator's calculated gap), mostly too low. That missed our marks, but beat predicting no change between like cases. Against 36 measured valence offsets at insulators, HSE06 was 0.73 eV off on average (36% of their size), mostly too low. That missed our marks, but beat predicting no change between like cases. HSE06's isotropic hyperfine couplings were a median of 22% from 9 measured ones. That missed our marks, but beat predicting no change between like cases. For Si₃N₄ on the polar faces of Al₀.₂₅Ga₀.₇₅N, the HSE06 barrier for holes from Al₀.₂₅Ga₀.₇₅N into amorphous Si₃N₄, at its (0001) face, is 0.83 eV (19% of the latter layer's calculated gap) under one laboratory's measurement. For Si₃N₄ on the polar faces of Al₀.₂₅Ga₀.₇₅N, the HSE06 barrier for electrons from Al₀.₂₅Ga₀.₇₅N into amorphous Si₃N₄, at its (0001) face, is 0.70 eV (94%) over one laboratory's measurement. At the nitride's K centre (a dangling bond on Si with three N behind it), HSE06 had the neutral's spin on that Si, as measured, at 6 of 6 sites, and the measured negative U at 2 of 6 sites (with no value at 1). The mean of its two levels was 1.22 eV too low (27% of the gap). This is no independent check. "}], "members": [{"member": "0%: a dangling bond on N, backed by three Ga, with GaN", "HSE06": 1.03, "HISS": 1.35, "TASK": 0.56, "r²SCAN": 0.56}, {"member": "25%: a dangling bond on N, backed by three Ga, with Al₀.₂₅Ga₀.₇₅N", "HSE06": 1.26, "HISS": 1.6, "TASK": 0.79, "r²SCAN": 0.78}], "agreement": {"margin": 0.05, "HISS against HSE06": {"on_each_member's_sign": {"agree": 2, "disagree": 0}, "on_each_pair's_order": {"agree": 1, "disagree": 0}, "mean_difference": 0.33, "mean_absolute_difference_as_percent_of_the_mean_size": 28.8, "mean_absolute_difference_in_changes_between_members_as_percent_of_their_mean_size": 8.7}, "TASK against HSE06": {"on_each_member's_sign": {"agree": 2, "disagree": 0}, "on_each_pair's_order": {"agree": 1, "disagree": 0}, "mean_difference": -0.47, "mean_absolute_difference_as_percent_of_the_mean_size": 41.0, "mean_absolute_difference_in_changes_between_members_as_percent_of_their_mean_size": 0.0}, "r²SCAN against HSE06": {"on_each_member's_sign": {"agree": 2, "disagree": 0}, "on_each_pair's_order": {"agree": 1, "disagree": 0}, "mean_difference": -0.475, "mean_absolute_difference_as_percent_of_the_mean_size": 41.5, "mean_absolute_difference_in_changes_between_members_as_percent_of_their_mean_size": 4.3}}}]}